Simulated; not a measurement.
{"formula": "La3Fe4Si4", "space_group": "I-43m", "property": "relaxed structure and formation energy", "method": {"name": "r²SCAN", "program": "dft", "known_error": "On magnetic metals in our tests, it missed measured formation enthalpies by 0.08 eV per atom and volumes by 2% on average. Its competing phases and elements may have used any of our builds. Put on one zero, their energies agreed within 0.13 meV per atom in nine of ten, but about one magnetic run in fifty ended in another state."}, "notes": ["A learned potential took the relaxation's first steps, and DFT finished it. No distortion of lower symmetry was looked for, except any that an order of spins or orbitals brings, so the crystal may be unstable against one.", "The hull is built from a list of measured and predicted phases of these elements, in the same method. Most of those were relaxed by a learned potential and then loosely by DFT, which in a few left the potential's cell as it was.", "In our tests the cohesive energies of 22 transition metals missed by 0.4 eV per atom on average, and a compound carries its elements' errors in proportion.", "The states at the Fermi level are averaged over about 0.1 eV.", "The formation energy is relative to double hcp La, ferromagnetic bcc Fe and diamond Si.", "r²SCAN puts the magnetic metals Cr, Fe and Co too low in energy beside many of their compounds, so one that has been made can seem unstable, most of all where that element is among its competing phases. In our tests, the formation energies of CoSb, Co₂P, Zr₂Co, HfCo₂, FeGe, FeSi and Cr₃Si lay about 0.1 to 0.2 eV per atom above measured ones, but those of Pt's alloys with Cr or Fe (CrPt₃, FePt, FePt₃ and Fe₃Pt) lay about as far below.", "r²SCAN can give a metal moments that are too large, or that the real one lacks, and can choose the wrong order."], "values": {"formation_energy_eV_per_atom": -0.433, "energy_above_hull_meV_per_atom": 109, "cohesive_energy_eV_per_atom": 4.9, "band_gap_eV": 0.0, "states_at_fermi_level_per_eV_per_atom": 0.93, "unenhanced_sommerfeld_coefficient_mJ_per_K2_per_mol_of_atoms": 2.19, "density_g_per_cm3": 6.01, "volume_Å3_per_atom": 18.9, "magnetic_order": "antiferromagnetic", "kind_of_order_is_decided_in_this_method": true, "net_moment_μB_per_formula_unit": 0.0, "dimensions_of_bonding": 3, "is_polar": false, "nearest_neighbours_Å": {"Fe–Si": 2.37, "La–Si": 3.06}, "neighbours": {"La": "8 Si (4 at 3.06 and 4 at 3.56 Å), 4 Fe at 3.09 Å and 4 La at 3.73 Å", "Fe": "4 Si (1 at 2.37 and 3 at 2.46 Å), 3 Fe at 2.67 Å and 3 La at 3.09 Å", "Si": "4 Fe (1 at 2.37 and 3 at 2.46 Å) and 6 La (3 at 3.06 and 3 at 3.56 Å)"}, "shortest_distances_of_other_pairs_Å": {"Si–Si": 3.94}, "lowest_mixture_of_other_formulas": [{"formula": "LaFe3Si2", "space_group": "P6_3/mmc", "share_of_atoms": 0.545, "formation_energy_eV_per_atom": -0.456, "structure_is_from": "Alexandria"}, {"formula": "LaSi", "space_group": "Cmcm", "share_of_atoms": 0.364, "formation_energy_eV_per_atom": -0.809, "structure_is_from": "the Materials Project"}, {"formula": "Fe", "share_of_atoms": 0.091}], "energy_above_that_mixture_meV_per_atom": 109}, "structure": {"cell": {"a": 7.464}, "sites": [["La", "6b", 0, 0.5, 0.5], ["Fe", "8c", 0.1266, 0.1266, 0.1266], ["Si", "8c", 0.3096, 0.3096, 0.3096]], "relaxed_in": "r²SCAN", "before_relaxation": {"source": "a calculated one from the Alexandria database", "space_group": "I-43m", "cell": {"a": 7.298}, "sites": [["La", "6b", 0, 0.5, 0.5], ["Fe", "8c", 0.1266, 0.1266, 0.1266], ["Si", "8c", 0.3115, 0.3115, 0.3115]]}}, "notes_on_the_results": {"notes": ["Another structure of this formula, one built by analogy in space group Immm, lies 28 meV per atom above the crystal."]}, "run_times": {"relaxation_and_ground_state": ["The learned potential PET-OMat, first guess at the structure, which DFT may not use (11 atoms): 10 s on 4 vCPUs (AMD EPYC).", "r²SCAN single point, 12 runs: from 10 s (11 atoms, 6×6×6 k-mesh, light settings) to 42 s (11 atoms, 8×8×8 k-mesh, spin-polarised) on 4 vCPUs (AMD EPYC), summing to 4.9 min.", "r²SCAN single point, 11 runs (spin-polarised): from 12 s (22 atoms, 108 k-points, light settings) to 24 s (11 atoms, 8×8×8 k-mesh) on 16 vCPUs (AMD EPYC), summing to 3.0 min.", "r²SCAN relaxation, 6 runs (spin-polarised): from 13 s (11 atoms, 6×6×6 k-mesh, 5 steps) to 1.8 min (22 atoms, 108 k-points, 11 steps) on 16 vCPUs (AMD EPYC), summing to 3.6 min.", "r²SCAN single point (22 atoms, 108 k-points, spin-polarised, light settings): 43 s on 4 vCPUs (AMD EPYC).", "r²SCAN single point with band energies (22 atoms, 256 k-points, bands at 36 k-points, spin-polarised): 37 s on 16 vCPUs (AMD EPYC).", "Together these used 2.3 vCPU-hours."]}}